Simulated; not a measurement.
{"formula": "LaCoN3", "space_group": "P-1", "property": "electric field gradients and quadrupole couplings", "method": {"name": "r²SCAN", "program": "dft", "known_error": "In our tests on 74 crystals, 83 quadrupole couplings of various elements lay typically 10% from the measured ones, and within 25% four times in five, though small ones can be far off."}, "notes": ["The gradients are for atoms at rest. Vzz is the tensor's principal value of largest size. A coupling is the size of eQVzz/h, for the isotope's tabulated quadrupole moment Q (Stone, IAEA, INDC(NDS)-0833, 2021). A site's number counts its element's sites in the structure's order.", "The remaining notes are on the crystal's structure and ground state.", "r²SCAN puts the magnetic metals Cr, Fe and Co too low in energy beside many of their compounds, so this crystal's energy above the hull may be too high."], "caution": "Some of these results are doubtful; see the notes after them.", "values": {"sites": {"La": {"Vzz_1e21_V_per_m2": -10.2, "asymmetry": 0.95, "isotope": "139La", "quadrupole_coupling_size_MHz": 50.6, "highest_NQR_line_MHz": 9.79}, "Co": {"Vzz_1e21_V_per_m2": 4.68, "asymmetry": 0.93, "Vzz_axis": "at 15° to its shortest bond (to N)", "isotope": "59Co", "quadrupole_coupling_size_MHz": 47.5, "highest_NQR_line_MHz": 9.23}, "N1": {"Vzz_1e21_V_per_m2": -3.72, "asymmetry": 0.83, "isotope": "14N", "quadrupole_coupling_size_MHz": 1.84, "highest_NQR_line_MHz": 1.76}, "N2": {"Vzz_1e21_V_per_m2": 2.17, "asymmetry": 0.28, "isotope": "14N", "quadrupole_coupling_size_MHz": 1.07, "highest_NQR_line_MHz": 0.882}, "N3": {"Vzz_1e21_V_per_m2": -3.13, "asymmetry": 0.28, "isotope": "14N", "quadrupole_coupling_size_MHz": 1.55, "highest_NQR_line_MHz": 1.27}}}, "structure": {"cell": {"a": 4.356, "b": 5.389, "c": 6.375, "alpha": 73.1, "beta": 75.31, "gamma": 76.19}, "sites": [["La", "2i", 0.2322, 0.3191, 0.2375], ["Co", "2i", 0.1637, 0.1007, 0.8487], ["N", "2i", 0.1659, 0.7422, 0.9506], ["N", "2i", 0.2565, 0.7438, 0.4241], ["N", "2i", 0.4812, 0.2127, 0.6702]], "relaxed_in": "r²SCAN", "starting_structure": "a calculated one from the Alexandria database"}, "ground_state": {"method": "r²SCAN", "program": "dft", "energy_above_hull_meV_per_atom": 38, "magnetic_order": "none"}, "notes_on_the_results": {"notes": ["By Löwdin's projections, Co's d orbitals hold 7.74 electrons, and dxy + dx²−y² − (dxz + dyz)/2 − dz² is +0.55, with z along the axis of Vzz. These counts move charge from anions to cations, so they compare only between sites with like neighbours, and to about 0.03 electron. A positive imbalance makes Vzz more positive, but uneven p orbitals, which aren't counted, often outweigh it.", "Where the asymmetry is near 1, Vzz's sign and axis say little.", "The remaining notes are on the crystal's structure and ground state.", "The crystal's relaxation moved far from the starting structure.", "In r²SCAN, a gap as narrow as this crystal's is often half the real one, or less."]}, "run_times": {"this_property": ["r²SCAN single point with electric field gradients (10 atoms, 294 k-points): 9 s on 16 vCPUs (AMD EPYC).", "r²SCAN single point (10 atoms, 294 k-points): 11 s on 16 vCPUs (AMD EPYC).", "Together these used 5.3 vCPU-minutes."]}}